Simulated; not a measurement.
{"formula": "AgNbO3", "space_group": "Pbcm", "property": "an insulator's quasiparticle gap, with spin–orbit coupling", "method": {"name": "G₀W₀ with spin–orbit coupling, starting from the crystal as relaxed in r²SCAN", "program": "dft", "run_in": "G₀W₀ with spin–orbit coupling", "as_run": ["G₀W₀ from r²SCAN, by the DFT code, on the structure that r²SCAN relaxed in the DFT code, with the screening's full dependence on frequency and without phonons. Each band edge is then moved as spin–orbit coupling moves it in r²SCAN."], "by_quantity": ["band gap, least direct gap: G₀W₀ from r²SCAN, plus r²SCAN's shift by spin–orbit coupling"], "in_general": "One step of many-body perturbation theory corrects the band edges, usually r²SCAN's. With elements beyond Ni, each then moves as spin–orbit coupling moves it in r²SCAN. Excitons and phonons are left out. On 23 heavy-atom crystals it missed measured gaps by 0.2 eV on average and 0.9 at worst, mostly too wide. Beyond those, CsF's was 0.8 too narrow. Those tests extrapolated the basis, where this calculation takes the DFT code's correction for it, and their errors needn't hold where compact d or f levels form a band edge. The DFT code calculates the quasiparticle levels, and r²SCAN's with and without the coupling. Our own scripts extrapolate the first in k-points, apply the DFT code's correction for the incomplete basis, interpolate them onto the crystal's denser bands, and add the coupling's effect.", "caveats": ["No parameter was fitted to measurement, but r²SCAN is G₀W₀'s usual start here because it came nearest to measured gaps in tests, which may have included this crystal."]}, "notes": ["G₀W₀ from r²SCAN, by the DFT code, on the structure that r²SCAN relaxed in the DFT code, with the screening's full dependence on frequency and without phonons. Each band edge is then moved as spin–orbit coupling moves it in r²SCAN."], "caution": "Some of these results are doubtful; see the notes after them.", "values": {"band_gap_by_G₀W₀_plus_r²SCAN's_shift_by_spin–orbit_coupling_in_eV": 3.5, "least_direct_gap_by_G₀W₀_plus_r²SCAN's_shift_by_spin–orbit_coupling_in_eV": 3.52, "excess_of_the_least_direct_gap_over_the_band_gap_by_G₀W₀_plus_r²SCAN's_shift_by_spin–orbit_coupling_in_eV": 0.03}, "structure": {"cell": {"a": 5.575, "b": 5.639, "c": 15.579}, "sites": [["Ag", "4c", 0.2414, 0.25, 0], ["Ag", "4d", 0.2377, 0.2201, 0.25], ["Nb", "8e", 0.2565, 0.7182, 0.125], ["O", "4c", 0.8088, 0.25, 0], ["O", "4d", 0.3052, 0.7714, 0.25], ["O", "8e", 0.0415, 0.034, 0.6398], ["O", "8e", 0.461, 0.0413, 0.1102]], "relaxed_in": "r²SCAN", "starting_structure": "a measured one from the Crystallography Open Database"}, "notes_on_the_results": {"notes": ["Band gap in G₀W₀, with spin–orbit coupling: 3.50 eV, indirect, from Γ to the zone-boundary point k = (0.5, 0.5, 0). The least direct gap is 3.52 eV, at Γ. Other k-points, in another valley or along a flat band, lie so near an edge in energy that whether the gap is direct is too close to tell. Taken at face value, the conduction band is 0.03 eV higher at Γ than at the zone-boundary point k = (0.5, 0.5, 0). Here k is in the reciprocal axes of the conventional cell.", "Without the coupling the band gap is 3.55 eV, indirect, from Γ to the zone-boundary point k = (0.5, 0.5, 0). The least direct gap is 3.60 eV, at Γ. In r²SCAN the valence-band top lies elsewhere, at a point near k = (0.45, 0.15, 0). G₀W₀ puts the band there 0.06 eV below its own top. The steps and the error that follow are of that gap.", "In r²SCAN, G₀W₀'s two edge states lie 2.23 eV apart. With bare exact exchange in place of r²SCAN's exchange and correlation they would lie 12.8 eV apart, so screening takes back 9.3 eV. The quasiparticles' weights Z are 0.74 at the top and 0.78 at the bottom.", "Convergence: 16 k-points, with the screening and the empty bands cut off at 100 eV, give an unconverged 3.24 eV between the final edge states. Extrapolating the mesh, from 4 and 16 points, changes that by 0.00 eV. The DFT code's own correction for the incomplete basis, taken from two further runs on that finer mesh, one without it and one with it and with the program's own choice of bands and screening cutoff, changes those states' separation by +0.31 eV. The numerical error is about ±0.25 eV, mostly from the basis. That error's share from the basis isn't measured for this crystal, but is taken as 40% of the correction, and at least 0.25 eV.", "The compact d levels of Ag converge very slowly with the basis in GW, so where they form a band edge, the gap rests on the DFT code's correction for that basis, and may be off by a few tenths of an eV."], "on_the_method": {"caveats": ["The compact d levels of Ag converge very slowly with the basis in GW, so where they form a band edge, the gap rests on the DFT code's correction for that basis, and may be off by a few tenths of an eV.", "The numerical error is about ±0.25 eV, mostly from the basis. That error's share from the basis isn't measured for this crystal, but is taken as 40% of the correction, and at least 0.25 eV."], "uncertainty_of_the_calculation": {"band gap": "0.25 eV"}}}, "run_times": {"this_calculation": ["G₀W₀@r²SCAN quasiparticle energies with their ground state (40 atoms, 4 k-points, 1,312 bands, 100 eV screening cutoff): 26 s on 16 vCPUs (AMD EPYC).", "G₀W₀@r²SCAN quasiparticle energies with their ground state (40 atoms, 16 k-points, 1,312 bands, 100 eV screening cutoff): 2.2 min on 60 vCPUs (AMD EPYC).", "G₀W₀@r²SCAN quasiparticle energies without the basis correction, with their ground state (40 atoms, 16 k-points, 1,312 bands, 100 eV screening cutoff): 1.8 min on 16 vCPUs (Intel Xeon).", "G₀W₀@r²SCAN quasiparticle energies with the basis correction, with their ground state (40 atoms, 16 k-points, 929 bands, 100 eV screening cutoff): 2.2 min on 16 vCPUs (Intel Xeon).", "r²SCAN single point with band energies, 2 runs (40 atoms, 18 k-points): 24 s (bands at 5 k-points) and 29 s (bands at 6 k-points) on 4 vCPUs (AMD EPYC).", "r²SCAN+SOC single point with band energies (40 atoms, 18 k-points, with a search for the band edges over many further k-points): 55 s on 16 vCPUs (AMD EPYC).", "Together these used 3.7 vCPU-hours."]}}